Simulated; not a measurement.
{"formula": "Sn3F8", "space_group": "P2_1/c", "property": "point defect", "of": {"defect": "Cl on F's site", "site": ["F", "4e", 0.3052, 0.0408, 0.1441]}, "method": {"name": "HSE06 supercell at one k-point, with the atoms held where r²SCAN+rVV10 left them after a search in PBEsol, and corrected for its size", "program": "VASP 6.6.1, with our DFT code for the band gap and the permittivities, and pydefect 0.10.1 for the correction", "known_error": "This sort of defect wasn't checked systematically, but donors' levels deeper than 0.1 eV were 0.3 eV from measured ones on average, and anion vacancies' 0.5 eV; it binds localised holes less deeply than our study in r²SCAN, by up to 2 eV in the widest gaps."}, "notes": ["Charges from +2 to −2 were calculated, in a supercell of 88 atoms whose images lie 10.6 Å apart. There, at one mean-value k-point, away from Γ, VASP relaxed 19 defect structures with PBEsol, and then, with r²SCAN+rVV10, the best at each charge that the defect held. A relaxation stops, often at its first step in the second functional, once it is predicted to gain under 4 meV more in the first or 8 meV in the second, and that gain is counted. One that runs out of steps may have up to 50 meV left. The size correction (after Kumagai and Oba) uses a static permittivity of 7 to 25 by axis. Of three sites it is on the one that is lowest at a charge of 0, by 0.06 and 0.26 eV in PBEsol. Its other charges were started only there, and on another site its levels may differ. Of the four sites that F has, only three were calculated.", "An electron that might trap itself beside it wasn't sought.", "The remaining notes are on the crystal's structure and ground state.", "The gap of a halide in r²SCAN+rVV10 is typically 25 to 35% too narrow, by our tests."], "caution": "Some of these results are doubtful; see the notes after them.", "values": {"stable_charges": null, "transition_levels": null}, "structure": {"cell": {"a": 5.044, "b": 5.278, "c": 13.371, "beta": 112.07}, "sites": [["Sn", "2a", 0, 0, 0], ["Sn", "4e", 0.3165, 0.0501, 0.3326], ["F", "4e", 0.086, 0.1115, 0.753], ["F", "4e", 0.1114, 0.1813, 0.4458], ["F", "4e", 0.2696, 0.6917, 0.4551], ["F", "4e", 0.3052, 0.0408, 0.1441]], "relaxed_in": "r²SCAN+rVV10", "starting_structure": "a calculated one from the Materials Project"}, "ground_state": {"method": "r²SCAN+rVV10", "program": "our DFT code", "energy_above_hull_meV_per_atom": 0, "magnetic_order": "none"}, "notes_on_the_results": {"notes": ["VASP then ran HSE06 on five of the defect's structures and on the perfect cell, with the atoms held. Those are the states that were stable in r²SCAN or might become so, and the hybrid hasn't tested any other charge. The valence-band top is the perfect cell's highest level, moved by r²SCAN's step from its k-point to the true top, and the gap of 4.5 eV is HSE06's by our DFT code. These values leave out spin–orbit coupling, which hardly changes the ground state's gap.", "Its levels in HSE06 aren't settled, since the study in r²SCAN, with self-interaction taken out, traps a hole on it, and the hybrid binds it less than that study does, and by under 0.6 eV if at all, on a structure from that study.", "Counting from the valence-band top, the study from r²SCAN+rVV10's energies, in the same gap, has (+2/+1) unsettled at 0.59 eV; (+1/0) at 1.29 eV; (0/−2) at 3.15 eV. That study's energy at a charge of +1 isn't plain r²SCAN's, whose self-interaction tends to spread a carrier. The trapped hole's energy is taken from its orbital, as calculated in the same structure without that carrier. Not all of that study's levels are settled.", "These further numbers aren't settled. By HSE06's own states, at +2, +1, 0, −1 and −2, the metastable (+1/0) lies 0.57 eV above the valence-band top, (+2/0) lies 0.94 eV above the valence-band top and (0/−2) lies 1.32 eV below the conduction-band bottom."]}, "run_times": {"this_property": ["Our DFT code, r²SCAN single point (22 atoms, 32 k-points): 10 s on 4 vCPUs (AMD EPYC).", "Our DFT code, r²SCAN single point (22 atoms, 120 k-points): 9 s on 16 vCPUs (AMD EPYC).", "Our DFT code, r²SCAN single point with band energies, 2 runs (22 atoms, 32 k-points): 7 s (bands at 31 k-points) and 12 s (bands at 90 k-points) on 16 vCPUs (AMD EPYC).", "Our DFT code, r²SCAN single point with band energies (22 atoms, 60 k-points, bands at 4 k-points): 14 s on 4 vCPUs (AMD EPYC 9R45).", "Our DFT code, HSE06 single point with band energies (22 atoms, 18 k-points, bands at 4 k-points): 97 s on 16 vCPUs (Intel Xeon).", "Our DFT code, r²SCAN DFPT Γ-point phonons, permittivity and Born charges with their ground state (22 atoms, 32 k-points, further k-points of its own for the field's response): 2.0 min on 4 vCPUs (Intel Xeon 6975P-C).", "pydefect, finite-size charge corrections, 30 runs: 2 to 5 s each on 4 vCPUs (AMD EPYC), summing to 84 s.", "Its runs, timed or not, include those on the perfect crystal, and the semilocal search for the defect's structures."]}}